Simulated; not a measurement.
{"formula": "MoSeS", "space_group": "P-6m2", "property": "Bader charges", "method": {"name": "r²SCAN+rVV10, with Bader's analysis of the density", "program": "our DFT code", "known_error": "In our tests on over 100 crystals, our DFT code's and VASP's mean charges of an element differed by 0.01 e in the median, and by about 0.3 e at most, in perchlorates, where our DFT code's match a calculation with all the electrons."}, "notes": ["Sites are numbered by element in the order of the structure's list, and are given only where an element's atoms differ by 0.05 e or more.", "A Bader charge is not an oxidation state: in a salt it's usually smaller, and in an alloy it also counts how the atoms share the space.", "Our own script averages the atoms' charges, and gives any maximum of the density on a bond between two like atoms of a non-metal or metalloid to those atoms."], "caution": "The crystal's structure or ground state is in some doubt; see the notes after the results.", "structure": {"cell": {"a": 3.237, "c": 12.766}, "sites": [["Mo", "1a", 0, 0, 0], ["Mo", "1d", "1/3", "2/3", 0.5], ["Se", "2g", 0, 0, 0.3683], ["S", "2h", "1/3", "2/3", 0.1204]], "relaxed_in": "r²SCAN+rVV10", "starting_structure": "a calculated one from the Alexandria database"}, "values": {"mean_charges_e": {"Mo": 1.18, "Se": -0.51, "S": -0.67}, "charges_of_unlike_sites_e": {"Mo1": 1.33, "Mo2": 1.03}, "mean_basin_volumes_Å3": {"Mo": 13.1, "Se": 23.2, "S": 21.6}}, "ground_state": {"method": "r²SCAN+rVV10", "program": "our DFT code", "energy_above_hull_meV_per_atom": 13, "magnetic_order": "none"}, "notes_on_the_results": {"notes": ["The remaining notes are on the crystal's structure and ground state.", "At its size, the gap in r²SCAN+rVV10 is typically 20 to 40% too narrow, by our tests, and can be under half the real one."]}, "run_times": {"this_property": ["Our DFT code, r²SCAN+rVV10 single point with Bader charges (6 atoms, 432 k-points): 17 s on 4 vCPUs (AMD EPYC)."]}}